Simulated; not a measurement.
{"formula": "YNiRu2C", "space_group": "P4/mmm", "property": "optical response and colour of a metal", "method": {"name": "r²SCAN", "program": "dft", "known_error": "In our tests on 21 metals, its reflectance near 633 nm missed the measured one by 4 percentage points in the median, but by 19 to 28 in copper, TiN and AuAl₂, and in an earlier test by 38 in VN."}, "notes": ["The spectrum is that of independent particles, without local fields or spin–orbit coupling. The free electrons' damping isn't calculated, but taken as 0.1 eV. The transitions between bands are smeared by 0.1 eV, and their lifetimes, which would smooth peaks and dips, are left out.", "A reflectance is a flat surface's at normal incidence, and the colour is that of its mirror reflection in daylight. They and ε are means over polarisations. The film is free-standing and has that mean ε, and the sunlight is AM1.5G. The sphere is far smaller than the wavelength, and a value for a range is a mean over photon energy.", "These are the figures of the magnetic order that is given, and can change much with that order. The plasma energy and colour can be far off if the moments are false.", "The lowest plasmon is taken as the first energy at which ε₁ rises through zero with an ε₂ under 2, or under 5 if that zero is sharp. The strongest peak of energy loss can lie far higher. Over 8 eV ε₁ often grazes zero, so the plasmon can be many eV wide, and another zero could have counted. Its energy hasn't been tested against measurement.", "The remaining notes are on the crystal's structure and ground state.", "r²SCAN can give a metal moments that are too large, or that the real one lacks, and can choose the wrong order."], "structure": {"cell": {"a": 4.153, "c": 3.929}, "sites": [["Y", "1a", 0, 0, 0], ["Ni", "1c", 0.5, 0.5, 0], ["Ru", "2e", 0, 0.5, 0.5], ["C", "1d", 0.5, 0.5, 0.5]], "relaxed_in": "r²SCAN", "starting_structure": "a calculated one from the Alexandria database"}, "values": {"unscreened_plasma_energy_of_free_electrons_eV": 3.46, "least_unscreened_plasma_energy_over_polarisations_eV": 2.41, "polarisation_of_plasmon_and_onset": "across c", "lowest_plasmon_eV": 12.94, "interband_onset_eV": null, "reflectance_percent": {"450 nm": 47, "550 nm": 50, "633 nm": 51, "650 nm": 51}, "permittivity_at_633_nm": {"ε1": 6.8, "ε2": 21}, "interband_ε2": {"0.5 eV": 21, "0.75 eV": 18, "1 eV": 26, "1.25 eV": 26, "1.5 eV": 26, "2 eV": 21, "3 eV": 19, "5 eV": 11}, "colour_CIELAB": {"L*": 76, "a*": 0, "b*": 3, "C*": 3}, "sunlight_absorbed_by_an_opaque_piece_percent": 48, "daylight_through_a_10_nm_film_percent": 23, "width_of_hyperbolic_range_eV": 0.0, "absorption_of_a_small_sphere_in_water_um2_per_um3": {"400 to 700 nm": 11, "700 to 1350 nm": 4.2}, "mean_interband_ε2_from_800_to_2500_nm": 23}, "ground_state": {"method": "r²SCAN", "program": "dft", "energy_above_hull_meV_per_atom": 72, "magnetic_order": "ferromagnetic"}, "notes_on_the_results": {"notes": ["The free electrons' plasma energy is 3.46 eV (3.9 across c and 2.4 along c). The plasmon is given for light polarised across c, where the crystal conducts best. That polarisation's ε₁ first rises through zero at 0.74 eV, but with an ε₂ of 21 that is too damped to count as a plasmon. The lowest zero that is sharp, or has little loss, is the plasmon at 12.94 eV. By axis, the lowest plasmons are: none under 8 eV (a zero at 0.74 eV is too damped) across c and 7.19 eV (a zero at 0.32 eV is too damped) along c.", "Up to 8 eV, the mean ε₂ of the transitions between bands has local peaks of 27 at 1.3 eV and 19 at 3.1 eV. For light polarised across c, the ε₂ of the transitions between bands is already over 1 at 0.3 eV, the lowest energy that is looked at, so no onset is given. A clear window, in which it stays under 1 just above the plasmon, is looked for only where the plasmon lies under 5 eV.", "At 633 nm, depending on the polarisation, it reflects 48% across c and 56% along c, a contrast of 8 points.", "The absorption of a small sphere of it in water has no strong, clear peak between 0.5 and 5 eV, but rises to 47 μm² per μm³ by 5 eV. The sphere's plasmon needs ε₁ near −3.5 and a small ε₂.", "From 4.30 eV to 5.06 eV, ε₁ is negative for one polarisation and positive for another, and that is the widest of several such stretches. But to count as hyperbolic it has to be larger in size than ε₂ in both, and no such range is 0.05 eV wide. Within that stretch it comes nearest at 4.52 eV, where ε is −2.4 + 16i across c and 1.7 + 12i along c."]}, "run_times": {"this_property": ["r²SCAN single point with independent-particle optics (5 atoms, 1,458 k-points, 76 bands, k·p interpolation between the k-points, spin-polarised): 2.1 min on 4 vCPUs (AMD EPYC)."]}}